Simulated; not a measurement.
{"material": "amorphous SiO₂/largely crystalline HfO₂ with an oxide layer of Ta", "family": "dipole layers between amorphous silica and largely crystalline hafnia", "design": {"dopant": "Ta", "codopant": null, "share": 50}, "added_cations_1e14_per_cm2": {"Ta": 7.26}, "method": "Learned potentials made this structure. NEP89 quenched the two films, and PET-MAD relaxed them, and then, with every mass set to 25 u, melted the middle of the stack at 5000 K, held it at 3200 K for 4.5 ps, cooled it to 1400 K in 9 ps and then to 100 K, and relaxed it. r²SCAN at 500 eV (PAW, Γ point, dipole correction) then relaxed it for up to 12 steps, towards 0.12 eV/Å. Atoms tagged 0 stayed where the potentials put them, and those tagged 2 moved as one body. The undoped stacks' and crystalline oxides' values were calculated beforehand in the DFT code, with the same PAW files. A threshold shift is the vacuum step of a blank, which is the same stack with a layer of HfO₂, less this stack's.", "check_against_measurements": "This method missed its check: for six elements, differences between mean shifts were 0.32 V off, where 0.25 was allowed and predicting no change gives 0.44. That supports a large change's direction, and not its size. The other quantities are unchecked.", "limits": "There is no silicon channel, gate metal or fixed charge, and the layer was put at the interface by hand. The potentials have no explicit long-range electrostatics. PET-MAD's energies favour large dipoles more than r²SCAN's do, so it probably exaggerates differences between layers. The slab's free faces can set its gap. The melt's height is fixed by an assumed volume for each oxide, which the added thickness mostly repeats.", "note": "This is one small glass. Its step scatters from glass to glass by 0.6 to 1.2 V, depending on the layer, so only the mean of many is a prediction. A state's shares are as the DFT code divides it among the atoms, and another division would give other shares.", "zero_of_the_shifts": "The blank only adds HfO₂ to HfO₂, which should shift nothing, yet its vacuum step lies 0.26 ± 0.05 V from that of the stack with no layer, for an unknown cause. So the zero of these shifts is unsure by about that much, and those from the blank were mostly more negative than the measured ones. This layer's mean shift is negative from the blank and positive from the stack with no layer, so the calculation doesn't show which way it moves a threshold.", "threshold_shift_of_all_cells_V": {"mean": -0.119, "standard_error": 0.067, "cells": 127, "mean_from_the_stack_with_no_layer": 0.142}, "r2SCAN": {"vacuum_step_hafnia_less_silica_eV": -3.41, "slab_gap_eV": 0.622, "highest_filled_state_shares": {"O": 0.94, "Si": 0.06, "Hf": 0.0, "Ta": 0.0}, "lowest_empty_state_shares": {"O": 0.34, "Si": 0.0, "Hf": 0.04, "Ta": 0.61}, "threshold_shift_V": 2.662, "largest_force_left_eV_per_angstrom": 0.261, "dopants": {"Ta": {"effective_coordination_number": 4.85, "oxygen_bond_angstrom": 1.93, "share_of_its_oxygens_on_Si": 0.31, "share_of_its_oxygens_on_Hf": 0.41}}, "Si_O_Si_bridges": 42, "oxygens_on_one_Si": 12, "O_O_bonds": 0}, "structure_from_the_learned_potentials": {"cell_angstrom": [10.5, 10.5, 30.0], "elements": "O Si Si O Si Si O O O O O O O O Si Si O Si O O Si O Si O O O O O O O O O Si Si Si Si O Si O O O O O O O O O Si Si Si O O Si O Si Si Si O O Si O Si O O O O O O O O Si O O O O Hf O Hf Hf O O Hf O O Hf O O O O O O O O O Hf O O O O Hf Hf O Hf Hf Hf O O Hf O Hf O O Hf Hf Hf O Hf O Hf Hf O Hf O O O O O O O O O O O O Hf O O Hf O O Hf Hf O O Ta O Ta Ta O O O O O O O O O O O O O O Ta O O Ta O O Ta O Ta Ta", "tags": "0011110101001001111010101000011110000011100111111000010001011110000010012121122121112112222211121212122112222122222112121111111221211112222112121111111111111111111111111111", "positions_angstrom": [[3.792, 8.636, 7.834], [7.759, 6.128, 6.101], [9.74, 0.991, 9.466], [1.447, 2.335, 17.018], [0.053, 8.7, 9.134], [0.238, 8.894, 13.973], [2.529, 9.743, 5.905], [3.76, 5.069, 9.985], [0.84, 8.974, 7.708], [9.702, 7.328, 9.159], [9.82, 1.981, 8.236], [0.315, 0.647, 6.216], [1.042, 8.719, 10.431], [5.934, 2.507, 5.81], [5.158, 8.145, 8.575], [2.637, 2.15, 15.912], [7.45, 3.38, 11.909], [3.264, 0.765, 9.299], [2.628, 0.586, 15.48], [5.305, 6.587, 8.193], [10.098, 1.27, 13.168], [7.894, 6.068, 7.712], [2.297, 4.904, 10.752], [7.062, 10.428, 5.765], [6.423, 3.354, 9.594], [6.581, 5.103, 5.653], [7.075, 1.338, 7.963], [5.059, 8.904, 5.527], [7.426, 7.683, 5.692], [5.416, 8.024, 10.212], [0.965, 7.881, 12.932], [6.398, 1.114, 10.709], [7.19, 4.369, 10.604], [0.003, 4.905, 6.24], [1.467, 10.311, 6.989], [2.9, 5.617, 6.034], [6.392, 8.9, 7.832], [5.436, 4.038, 6.118], [1.31, 3.713, 10.269], [1.481, 6.285, 10.764], [8.738, 1.876, 10.316], [0.161, 3.307, 6.086], [8.515, 2.015, 5.914], [5.966, 9.123, 15.204], [0.342, 10.357, 13.306], [0.619, 0.997, 10.269], [2.94, 1.814, 10.575], [7.676, 1.807, 11.487], [6.075, 1.784, 9.193], [7.073, 1.446, 6.344], [10.377, 5.223, 7.839], [4.625, 1.343, 8.542], [3.629, 8.592, 6.198], [8.549, 5.002, 9.943], [6.535, 8.962, 6.193], [9.963, 1.967, 6.616], [4.356, 5.309, 8.458], [0.64, 2.264, 12.404], [9.2, 5.596, 5.518], [1.408, 2.224, 10.938], [3.52, 9.862, 9.958], [1.777, 7.722, 11.491], [9.453, 9.922, 9.23], [1.372, 5.433, 5.566], [4.016, 4.548, 5.447], [2.956, 5.472, 7.659], [5.168, 4.098, 7.733], [2.117, 0.875, 8.063], [8.523, 1.072, 12.673], [3.246, 7.139, 5.626], [9.157, 5.873, 8.691], [4.015, 2.506, 16.721], [4.267, 7.423, 24.553], [0.884, 3.861, 20.844], [0.77, 10.237, 24.508], [7.821, 8.134, 19.034], [3.932, 9.175, 20.607], [0.769, 3.617, 23.018], [4.27, 8.869, 23.031], [9.001, 1.854, 17.556], [6.022, 5.032, 22.537], [4.639, 7.695, 19.399], [6.544, 6.805, 19.9], [4.306, 6.375, 20.874], [4.269, 3.616, 23.021], [0.62, 1.119, 20.018], [2.369, 4.409, 18.626], [6.021, 10.282, 22.547], [0.768, 4.982, 24.493], [7.767, 10.236, 24.508], [7.771, 4.984, 24.494], [2.52, 5.031, 22.537], [7.788, 4.16, 20.704], [3.41, 7.884, 16.574], [2.364, 10.403, 20.4], [7.767, 2.179, 24.549], [0.792, 6.407, 20.632], [7.767, 7.423, 24.552], [7.316, 0.794, 15.759], [6.018, 6.279, 24.123], [0.656, 7.775, 19.123], [4.267, 2.177, 24.552], [0.769, 8.87, 23.034], [2.605, 5.324, 20.471], [7.832, 2.679, 19.014], [2.52, 2.502, 22.736], [9.519, 7.756, 22.742], [7.769, 8.87, 23.032], [9.518, 10.282, 22.552], [5.828, 4.969, 20.427], [6.018, 7.756, 22.74], [2.518, 10.283, 22.549], [9.518, 6.277, 24.123], [9.517, 1.035, 24.132], [2.519, 6.278, 24.123], [0.807, 9.104, 20.856], [9.726, 5.093, 20.475], [0.769, 2.179, 24.548], [9.491, 10.416, 20.482], [6.018, 1.031, 24.13], [7.623, 5.299, 17.756], [1.116, 2.772, 18.906], [1.059, 8.929, 15.44], [1.871, 9.521, 18.358], [9.776, 3.864, 18.852], [2.672, 7.032, 19.021], [7.993, 9.01, 20.823], [9.518, 2.504, 22.738], [4.273, 10.235, 24.505], [9.298, 6.617, 19.098], [4.27, 4.982, 24.494], [4.156, 3.887, 20.894], [2.023, 5.89, 15.138], [5.895, 3.486, 18.878], [2.807, 5.972, 17.085], [9.52, 5.031, 22.536], [6.017, 2.503, 22.737], [7.768, 3.618, 23.019], [2.52, 7.757, 22.741], [6.256, 5.605, 11.116], [4.686, 1.841, 18.357], [2.519, 1.033, 24.131], [9.639, 9.184, 18.844], [0.769, 7.423, 24.552], [3.153, 4.887, 14.084], [4.837, 5.926, 18.086], [7.463, 7.926, 14.846], [5.989, 5.043, 16.675], [9.112, 8.663, 14.192], [6.862, 3.448, 16.035], [8.893, 6.696, 15.723], [2.545, 4.564, 12.33], [6.538, 1.082, 18.237], [9.828, 1.857, 14.664], [3.377, 7.666, 11.864], [6.444, 6.362, 15.513], [0.712, 6.41, 17.472], [4.193, 4.897, 15.891], [7.736, 8.682, 16.886], [6.612, 7.691, 13.095], [4.377, 10.408, 17.255], [9.52, 4.053, 16.086], [9.425, 5.597, 17.047], [2.674, 3.092, 14.616], [6.0, 8.941, 18.559], [8.47, 2.313, 15.867], [3.053, 1.568, 19.471], [4.607, 5.833, 13.322], [5.265, 7.04, 11.874], [8.268, 1.437, 20.371], [6.303, 10.033, 16.841], [2.51, 9.508, 16.56]]}, "structure_after_r2SCAN": {"cell_angstrom": [10.5, 10.5, 30.0], "elements": "O Si Si O Si Si O O O O O O O O Si Si O Si O O Si O Si O O O O O O O O O Si Si Si Si O Si O O O O O O O O O Si Si Si O O Si O Si Si Si O O Si O Si O O O O O O O O Si O O O O Hf O Hf Hf O O Hf O O Hf O O O O O O O O O Hf O O O O Hf Hf O Hf Hf Hf O O Hf O Hf O O Hf Hf Hf O Hf O Hf Hf O Hf O O O O O O O O O O O O Hf O O Hf O O Hf Hf O O Ta O Ta Ta O O O O O O O O O O O O O O Ta O O Ta O O Ta O Ta Ta", "tags": "0011110101001001111010101000011110000011100111111000010001011110000010012121122121112112222211121212122112222122222112121111111221211112222112121111111111111111111111111111", "positions_angstrom": [[3.792, 8.636, 7.834], [7.759, 6.128, 6.101], [9.76, 0.969, 9.446], [1.656, 2.212, 16.658], [0.019, 8.705, 9.092], [0.233, 8.869, 13.689], [2.529, 9.743, 5.905], [3.773, 5.057, 9.974], [0.84, 8.974, 7.708], [9.665, 7.338, 9.158], [9.82, 1.981, 8.236], [0.315, 0.647, 6.216], [1.016, 8.774, 10.372], [5.934, 2.507, 5.81], [5.158, 8.145, 8.575], [2.81, 2.052, 15.504], [7.442, 3.462, 11.871], [3.281, 0.713, 9.313], [2.816, 0.501, 15.03], [5.305, 6.587, 8.193], [10.224, 1.287, 13.03], [7.894, 6.068, 7.712], [2.226, 4.933, 10.542], [7.062, 10.428, 5.765], [6.482, 3.327, 9.542], [6.581, 5.103, 5.653], [7.075, 1.338, 7.963], [5.059, 8.904, 5.527], [7.426, 7.683, 5.692], [5.458, 8.06, 10.194], [0.977, 7.793, 12.756], [6.422, 1.152, 10.74], [7.208, 4.376, 10.519], [0.003, 4.905, 6.24], [1.467, 10.311, 6.989], [2.9, 5.617, 6.034], [6.392, 8.9, 7.832], [5.436, 4.038, 6.118], [1.266, 3.726, 10.073], [1.494, 6.351, 10.474], [8.828, 1.785, 10.442], [0.161, 3.307, 6.086], [8.515, 2.015, 5.914], [5.939, 9.094, 14.904], [0.277, 10.288, 12.913], [0.664, 0.981, 10.201], [2.97, 1.896, 10.505], [7.671, 1.886, 11.511], [6.067, 1.763, 9.183], [7.073, 1.446, 6.344], [10.377, 5.223, 7.839], [4.625, 1.343, 8.542], [3.629, 8.592, 6.198], [8.604, 4.978, 9.94], [6.535, 8.962, 6.193], [9.963, 1.967, 6.616], [4.356, 5.309, 8.458], [0.682, 2.33, 12.268], [9.2, 5.596, 5.518], [1.436, 2.257, 10.787], [3.545, 9.865, 10.021], [1.804, 7.726, 11.31], [9.416, 9.921, 9.2], [1.372, 5.433, 5.566], [4.016, 4.548, 5.447], [2.956, 5.472, 7.659], [5.168, 4.098, 7.733], [2.117, 0.875, 8.063], [8.516, 1.398, 12.886], [3.246, 7.139, 5.626], [9.157, 5.873, 8.691], [4.209, 2.413, 16.276], [4.312, 7.467, 24.094], [0.934, 3.869, 20.414], [0.814, 10.282, 24.049], [7.876, 8.18, 18.633], [4.007, 9.2, 20.228], [0.814, 3.662, 22.559], [4.314, 8.913, 22.572], [8.986, 1.937, 17.006], [6.066, 5.077, 22.078], [4.694, 7.729, 19.001], [6.62, 6.867, 19.52], [4.361, 6.418, 20.49], [4.313, 3.661, 22.562], [0.699, 1.126, 19.605], [2.451, 4.409, 18.229], [6.066, 10.326, 22.088], [0.813, 5.027, 24.034], [7.811, 10.281, 24.049], [7.816, 5.028, 24.034], [2.564, 5.075, 22.078], [7.825, 4.191, 20.232], [3.486, 7.887, 16.245], [2.414, 10.394, 19.954], [7.811, 2.223, 24.09], [0.812, 6.408, 20.201], [7.811, 7.468, 24.093], [7.279, 0.82, 15.357], [6.062, 6.323, 23.664], [0.671, 7.777, 18.7], [4.311, 2.221, 24.092], [0.814, 8.915, 22.575], [2.66, 5.378, 20.047], [7.866, 2.766, 18.443], [2.564, 2.547, 22.277], [9.564, 7.8, 22.283], [7.813, 8.914, 22.573], [9.562, 10.327, 22.093], [5.866, 5.024, 19.91], [6.062, 7.8, 22.281], [2.563, 10.328, 22.09], [9.562, 6.322, 23.664], [9.562, 1.08, 23.673], [2.563, 6.323, 23.664], [0.846, 9.12, 20.431], [9.766, 5.083, 20.005], [0.813, 2.223, 24.089], [9.541, 10.486, 20.026], [6.063, 1.076, 23.671], [7.76, 4.967, 17.45], [1.241, 2.756, 18.502], [1.07, 8.966, 15.143], [1.921, 9.515, 17.987], [9.96, 3.912, 18.329], [2.71, 7.063, 18.659], [8.025, 9.102, 20.392], [9.562, 2.548, 22.279], [4.317, 10.279, 24.046], [9.3, 6.633, 18.69], [4.314, 5.027, 24.035], [4.22, 3.924, 20.434], [2.033, 5.835, 14.899], [5.891, 3.523, 18.334], [2.856, 5.966, 16.759], [9.564, 5.075, 22.077], [6.061, 2.548, 22.278], [7.812, 3.662, 22.56], [2.564, 7.801, 22.282], [6.252, 5.614, 10.93], [4.727, 1.812, 17.992], [2.563, 1.078, 23.672], [9.692, 9.221, 18.425], [0.813, 7.468, 24.093], [3.152, 4.841, 13.804], [4.915, 5.879, 17.859], [7.489, 7.895, 14.627], [6.01, 4.887, 16.365], [9.127, 8.622, 13.949], [6.911, 3.483, 15.458], [8.888, 6.687, 15.534], [2.369, 4.662, 12.145], [6.596, 1.108, 17.874], [10.207, 1.656, 14.611], [3.375, 7.581, 11.781], [6.454, 6.391, 15.432], [0.761, 6.358, 17.136], [4.21, 4.852, 15.655], [7.808, 8.801, 16.53], [6.664, 7.603, 12.926], [4.389, 10.41, 16.999], [9.552, 4.051, 15.484], [9.52, 5.435, 16.666], [2.778, 3.013, 14.235], [6.052, 8.958, 18.171], [8.528, 2.262, 15.271], [3.108, 1.604, 19.135], [4.679, 5.68, 13.137], [5.267, 7.004, 11.736], [8.434, 1.568, 19.83], [6.32, 10.07, 16.459], [2.579, 9.501, 16.188]]}, "run_times": ["melt and quench of 2 cells with the learned potential PET-MAD, 64 runs (172 atoms): 2,169 to 5,211 s each on 4 vCPUs (AMD EPYC, Intel Xeon).", "r²SCAN relaxation, 128 runs (172 atoms): 123 to 933 s each on 16 vCPUs (AMD EPYC, Intel Xeon).", "HSE06 single point, 4 runs (172 atoms): 501 to 856 s each on 16 vCPUs (AMD EPYC, Intel Xeon)."]}